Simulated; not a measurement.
{"formula": "Mg", "space_group": "P6_3/mmc", "property": "relaxed structure and ground state", "method": {"name": "r²SCAN+rVV10", "program": "dft", "in_general": "The crystal is relaxed with density functional theory in a plane-wave PAW code, using r²SCAN+rVV10, with spin. That is r²SCAN, a meta-GGA functional, with the nonlocal rVV10 term for dispersion forces. DFT starts from a learned potential's guess (PET-MAD or PET-OMat) where that lies near the starting structure, and from the starting structure too where the guess goes far. A few collinear magnetic orders are tried wherever a moment survives, and the relaxation keeps the starting symmetry unless such an order lowers it. All this is at 0 K, for perfectly ordered crystals, without zero-point energy, spin–orbit coupling or a Hubbard U."}, "values": {"volume_Å3_per_atom": 22.47, "density_g_per_cm3": 1.8, "formation_energy_eV_per_atom": -0.001, "cohesive_energy_eV_per_atom": 1.82, "band_gap_eV": 0.0, "magnetic_order": "none"}, "structure": {"cell": {"a": 3.175, "c": 5.147}, "sites": [["Mg", "2c", "1/3", "2/3", 0.25]], "relaxed_in": "r²SCAN+rVV10", "starting_structure": "a measured one from the Crystallography Open Database", "before_relaxation": {"space_group": "P6_3/mmc", "cell": {"a": 3.209, "c": 5.21}, "sites": [["Mg", "2c", "1/3", "2/3", 0.25]]}}, "measured": ["Measured at 298 K: a = 3.209 Å and c = 5.210 Å (Straumanis, Journal of Applied Physics, 1949; COD 9012001). The relaxed volume is 3.3% smaller."], "notes_on_the_results": {"notes": ["Relaxed Mg: space group P6_3/mmc, 2 atoms in the primitive cell, 22.47 Å³ per atom, 1.80 g/cm³", "Neighbours: Mg has 12 Mg (6 at 3.16 and 6 at 3.18 Å) [anticuboctahedron].", "Formation energy: −0.001 eV per atom, from hcp Mg (space group P6_3/mmc).", "Magnetism: no moments survive from a start with parallel spins.", "Band gap (r²SCAN+rVV10): none, so it is a metal. The density of states at the Fermi level, averaged over about 0.1 eV, is 0.36 per eV per atom."]}, "run_times": {"this_calculation": ["r²SCAN+rVV10 single point (2 atoms, 245 k-points, spin-polarised): 4 s on 4 vCPUs (AMD EPYC).", "r²SCAN+rVV10 relaxation (2 atoms, 2,560 k-points, 5 steps): 10 s on 4 vCPUs (AMD EPYC).", "r²SCAN+rVV10 relaxation (2 atoms, 5,733 k-points, 4 steps): 17 s on 16 vCPUs (AMD EPYC).", "r²SCAN+rVV10 single point with band energies (2 atoms, 1,152 k-points, bands at 356 k-points): 3 s on 4 vCPUs (AMD EPYC).", "Together these used 5.7 vCPU-minutes."]}}